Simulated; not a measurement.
{"formula": "Cu3NbTe4", "space_group": "P-43m", "property": "surface energy and band edges", "of": {"face": "(1 1 0)", "termination": "half a plane of Cu2Te2, with CuNbTe2 at 2.13 Å beneath it as cut"}, "method": {"name": "r²SCAN+rVV10 on a slab, with HSE06 for the band edges that are marked so", "program": "dft", "known_error": "In our tests on ten faces, ionisation energies were on average 0.4 eV off in HSE06 and 0.8 in r²SCAN, and up to 1.1 and 1.7 too low (MgO), and seven faces' affinities 0.3 and 0.4 eV off on average, and up to 0.9 and 1.2; the surface energy is untested."}, "notes": ["The cut leaves half of one plane on each side, and a face that ends in a whole plane can have very different values.", "The cut breaks 8.1 Cu–Te (2.59 Å) bonds per nm², besides 4.1 Cu–Nb (2.95 Å) contacts, for the two new faces together.", "The slab is bare and stoichiometric. A learned potential (PET-OMat) chose its cut and starting positions, from which r²SCAN+rVV10 relaxed it, with its middle held. A reconstruction may have been missed.", "The values leave out spin–orbit coupling.", "The remaining notes are on the crystal's structure and ground state.", "r²SCAN+rVV10 puts Cu's and Ag's filled d levels too high, so such a compound's gap is typically 0.6 to 1.1 eV too narrow, and can close."], "values": {"surface_energy_J_per_m2": 0.72, "ionisation_energy_eV": 4.63, "electron_affinity_eV": 3.56, "ionisation_energy_hse06_eV": 4.88, "electron_affinity_hse06_eV": 3.36, "gap_at_face_eV": 1.07, "tensile_surface_stress_averaged_over_directions_N_per_m": 0.1, "outer_atoms_move_out_from_slab_middle_A": {"Cu": -0.37, "Te": 0.03}}, "structure": {"cell": {"a": 5.906}, "sites": [["Cu", "3c", 0, 0.5, 0.5], ["Nb", "1b", 0.5, 0.5, 0.5], ["Te", "4e", 0.2408, 0.2408, 0.2408]], "relaxed_in": "r²SCAN+rVV10", "starting_structure": "a calculated one from the Materials Project", "slab": {"atoms": 40, "thickness_A": 20.9, "surface_cell": {"a": 5.91, "b": 8.35, "gamma": 90.0}}}, "ground_state": {"method": "r²SCAN+rVV10", "program": "dft", "energy_above_hull_meV_per_atom": 0, "magnetic_order": "none"}, "run_times": {"this_property": ["The learned potential PET-OMat, first guess at the structure, which DFT may not use (8 atoms): 9 s on 4 vCPUs (Intel Xeon).", "The learned potential PET-OMat, screening and relaxations of candidate slabs, 3 runs (at most 128 atoms): from 50 s (1 face) to 2.1 min (8 faces) on 16 vCPUs, summing to 4.0 min.", "r²SCAN+rVV10 single point, 12 runs: from 9 s (8 atoms, 80 k-points) to 9.8 min (40 atoms, 49 k-points, cell with vacuum) on 4 vCPUs, summing to 23 min.", "r²SCAN+rVV10 relaxation in a fixed cell, 2 runs (4 k-points, cell with vacuum, 5 steps): 1.9 min (64 atoms) and 2.4 min (48 atoms) on 4 vCPUs.", "r²SCAN+rVV10 single point with band energies (64 atoms, 9 k-points, bands at 10 k-points, cell with vacuum): 5 s on one H100 GPU.", "r²SCAN+rVV10 single point with band energies (8 atoms, 32 k-points, bands at 1 k-point): 3 s on 4 vCPUs (AMD EPYC 9R45).", "HSE06 single point with band energies (8 atoms, 5×5×5 k-mesh, bands at 5 k-points): 33 s on 16 vCPUs (AMD EPYC).", "r²SCAN+rVV10 single point with band energies (8 atoms, 5×5×5 k-mesh, bands at 1 k-point): 9 s on 4 vCPUs (AMD EPYC).", "r²SCAN+rVV10 single point with band energies, 2 runs (40 atoms, cell with vacuum): 79 s (49 k-points, bands at 7 k-points) and 1.9 min (12 k-points, bands at 29 k-points) on 16 vCPUs (AMD EPYC).", "r²SCAN+rVV10 single point, 3 runs (cell with vacuum): from 31 s (24 atoms, 6 k-points) to 41 s (48 atoms, 4 k-points) on 4 vCPUs (AMD EPYC), summing to 1.9 min.", "r²SCAN+rVV10 single point, 4 runs (cell with vacuum): from 22 s (24 atoms, 12 k-points) to 55 s (40 atoms, 49 k-points) on 16 vCPUs (AMD EPYC), summing to 2.3 min.", "HSE06 single point, 3 runs (cell with vacuum): from 80 s (24 atoms, 6 k-points) to 2.0 min (48 atoms, 4 k-points) on 16 vCPUs (AMD EPYC), summing to 5.1 min.", "r²SCAN+rVV10 relaxation in a fixed cell, 5 runs (cell with vacuum): from 18 s (24 atoms, 4 k-points, 5 steps) to 48 s (40 atoms, 25 k-points, 4 steps) on 16 vCPUs (AMD EPYC), summing to 2.5 min.", "Together these used 6.7 vCPU-hours and 5 s of an H100.", "These runs were for 4 cuts of its faces together."]}}